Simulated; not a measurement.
{"series": "The ions of Zr(NH2)ₙ(NMe2)2, in the gas", "what_changes": "the number of NH2 ligands, n", "about": "These values are gathered from the members' own records, and the series may have further members that aren't given here. A pair of members is compared in the methods that have both. The methods disagree on it if two put it in opposite orders, each by more than any stated margin, and it's otherwise too close to tell if one is within that margin. Signs are counted likewise. A percentage is null where the mean size is within the margin. Agreement between methods doesn't show that they're right.", "quantities": [{"quantity": "the vertical ionisation energy, in eV", "methods_and_checks": ["Single points in PySCF, in a triple-zeta basis with diffuse functions (quadruple zeta for CCSD(T)), on ωB97X-D3(BJ) structures, with a shared spin–orbit shift and, unless the value is vertical, zero-point energy. A member may never have been made. The check that follows covers only the members that are marked as within it. On 24 measured vertical ionisation energies of transition metals' compounds (d⁰ and d¹⁰ halides and oxides, metallocenes and two carbonyls), ωB97M-V is off by a mean of 0.22 eV (2.3%), which passes the limit of 5% that was set beforehand, as do its trends."], "members": [{"member": "Zr(NMe2)2", "note": "The methods disagree on the spin of Zr(NMe2)2: the triplet is lower in r²SCAN-D4, by up to 0.03 eV. The relaxed Zr(NMe2)2 is taken as the singlet in every method. In ωB97M-V, Zr(NMe2)2 is a mixture of spins (⟨S²⟩ is 0.52, against 0.00 for a pure singlet), and no energy is corrected for that.", "ωB97M-V": 5.64, "PBE0-D3(BJ)": 5.56, "r²SCAN-D4": 5.54, "B2GP-PLYP-D3(BJ)": 5.6, "CCSD(T)": 5.65}, {"member": "Zr(NH2)(NMe2)2", "ωB97M-V": 5.4, "PBE0-D3(BJ)": 5.38, "r²SCAN-D4": 5.39, "B2GP-PLYP-D3(BJ)": 5.32}, {"member": "Zr(NH2)2(NMe2)2", "ωB97M-V": 7.81, "PBE0-D3(BJ)": 7.45, "r²SCAN-D4": 7.17, "B2GP-PLYP-D3(BJ)": 7.79}], "agreement": {"margin": 0.05, "all methods": {"on_each_member's_sign": {"agree": 3, "disagree": 0}, "on_each_pair's_order": {"agree": 3, "disagree": 0}}, "PBE0-D3(BJ) against ωB97M-V": {"on_each_member's_sign": {"agree": 3, "disagree": 0}, "on_each_pair's_order": {"agree": 3, "disagree": 0}, "mean_difference": -0.153, "mean_absolute_difference_as_percent_of_the_mean_size": 2.4, "mean_absolute_difference_in_changes_between_members_as_percent_of_their_mean_size": 14.1}, "r²SCAN-D4 against ωB97M-V": {"on_each_member's_sign": {"agree": 3, "disagree": 0}, "on_each_pair's_order": {"agree": 3, "disagree": 0}, "mean_difference": -0.25, "mean_absolute_difference_as_percent_of_the_mean_size": 4.0, "mean_absolute_difference_in_changes_between_members_as_percent_of_their_mean_size": 26.1}, "B2GP-PLYP-D3(BJ) against ωB97M-V": {"on_each_member's_sign": {"agree": 3, "disagree": 0}, "on_each_pair's_order": {"agree": 3, "disagree": 0}, "mean_difference": -0.0467, "mean_absolute_difference_as_percent_of_the_mean_size": 0.7, "mean_absolute_difference_in_changes_between_members_as_percent_of_their_mean_size": 2.5}}}, {"quantity": "the adiabatic ionisation energy, in eV", "methods_and_checks": ["Single points in PySCF, in a triple-zeta basis with diffuse functions (quadruple zeta for CCSD(T)), on ωB97X-D3(BJ) structures, with a shared spin–orbit shift and, unless the value is vertical, zero-point energy. A member may never have been made. Each ion has the lowest form that any start reached. Other isomers weren't searched for, and may lie lower. The check that follows covers only the members that are marked as within it. On 23 measured adiabatic ionisation energies of transition metals' compounds (small oxides, carbonyls, Cp compounds and three monofluorides), ωB97M-V is off by a mean of 0.22 eV (2.9%), which passes the limit of 5% that was set beforehand, as do its trends."], "members": [{"member": "Zr(NMe2)2", "note": "The methods disagree on the spin of Zr(NMe2)2: the triplet is lower in r²SCAN-D4, by up to 0.03 eV. The relaxed Zr(NMe2)2 is taken as the singlet in every method. In ωB97M-V, Zr(NMe2)2 is a mixture of spins (⟨S²⟩ is 0.52, against 0.00 for a pure singlet), and no energy is corrected for that.", "ωB97M-V": 5.49, "PBE0-D3(BJ)": 5.41, "r²SCAN-D4": 5.42, "B2GP-PLYP-D3(BJ)": 5.33, "CCSD(T)": 5.48}, {"member": "Zr(NH2)(NMe2)2", "ωB97M-V": 5.34, "PBE0-D3(BJ)": 5.33, "r²SCAN-D4": 5.37, "B2GP-PLYP-D3(BJ)": 5.29}, {"member": "Zr(NH2)2(NMe2)2", "ωB97M-V": 6.97, "PBE0-D3(BJ)": 6.74, "r²SCAN-D4": 6.63, "B2GP-PLYP-D3(BJ)": 6.93}], "agreement": {"margin": 0.05, "all methods": {"on_each_member's_sign": {"agree": 3, "disagree": 0}, "on_each_pair's_order": {"agree": 2, "disagree": 0, "too_close_to_tell": 1}}, "PBE0-D3(BJ) against ωB97M-V": {"on_each_member's_sign": {"agree": 3, "disagree": 0}, "on_each_pair's_order": {"agree": 3, "disagree": 0}, "mean_difference": -0.107, "mean_absolute_difference_as_percent_of_the_mean_size": 1.8, "mean_absolute_difference_in_changes_between_members_as_percent_of_their_mean_size": 13.5}, "r²SCAN-D4 against ωB97M-V": {"on_each_member's_sign": {"agree": 3, "disagree": 0}, "on_each_pair's_order": {"agree": 2, "disagree": 0, "too_close_to_tell": 1}, "mean_difference": -0.127, "mean_absolute_difference_as_percent_of_the_mean_size": 2.5, "mean_absolute_difference_in_changes_between_members_as_percent_of_their_mean_size": 22.7}, "B2GP-PLYP-D3(BJ) against ωB97M-V": {"on_each_member's_sign": {"agree": 3, "disagree": 0}, "on_each_pair's_order": {"agree": 2, "disagree": 0, "too_close_to_tell": 1}, "mean_difference": -0.0833, "mean_absolute_difference_as_percent_of_the_mean_size": 1.4, "mean_absolute_difference_in_changes_between_members_as_percent_of_their_mean_size": 7.4}}}, {"quantity": "the adiabatic electron affinity, in eV", "methods_and_checks": ["Single points in PySCF, in a triple-zeta basis with diffuse functions (quadruple zeta for CCSD(T)), on ωB97X-D3(BJ) structures, with a shared spin–orbit shift and, unless the value is vertical, zero-point energy. A member may never have been made. Each ion has the lowest form that any start reached. Other isomers weren't searched for, and may lie lower. The check that follows covers only the members that are marked as within it. On 36 measured adiabatic electron affinities of transition metals' compounds (mostly oxides and carbonyls, with only two halides), ωB97M-V is off by a mean of 0.20 eV (9.8%), which passes the limit of 12% that was set beforehand, as do its trends."], "members": [{"member": "Zr(NMe2)2", "note": "The methods disagree on the spin of Zr(NMe2)2: the triplet is lower in r²SCAN-D4, by up to 0.03 eV. The relaxed Zr(NMe2)2 is taken as the singlet in every method. In ωB97M-V, Zr(NMe2)2 is a mixture of spins (⟨S²⟩ is 0.52, against 0.00 for a pure singlet), and no energy is corrected for that. Its own record has more doubts.", "ωB97M-V": 0.36, "PBE0-D3(BJ)": 0.32, "r²SCAN-D4": 0.31, "B2GP-PLYP-D3(BJ)": 0.32, "CCSD(T)": 0.45}, {"member": "Zr(NH2)(NMe2)2", "ωB97M-V": 0.08, "PBE0-D3(BJ)": 0.01, "r²SCAN-D4": 0.0, "B2GP-PLYP-D3(BJ)": 0.17}, {"member": "Zr(NH2)2(NMe2)2", "note": "In ωB97M-V the anion lies above the neutral and a free electron, so it's at best metastable. Zr(NH2)2(NMe2)2⁻ holds its electron so weakly that more diffuse functions might bind it markedly more.", "ωB97M-V": -0.51, "PBE0-D3(BJ)": -0.45, "r²SCAN-D4": -0.39, "B2GP-PLYP-D3(BJ)": -0.58}], "agreement": {"margin": 0.05, "all methods": {"on_each_member's_sign": {"agree": 2, "disagree": 0, "too_close_to_tell": 1}, "on_each_pair's_order": {"agree": 3, "disagree": 0}}, "PBE0-D3(BJ) against ωB97M-V": {"on_each_member's_sign": {"agree": 2, "disagree": 0, "too_close_to_tell": 1}, "on_each_pair's_order": {"agree": 3, "disagree": 0}, "mean_difference": -0.0167, "mean_absolute_difference_as_percent_of_the_mean_size": 17.9, "mean_absolute_difference_in_changes_between_members_as_percent_of_their_mean_size": 14.9}, "r²SCAN-D4 against ωB97M-V": {"on_each_member's_sign": {"agree": 2, "disagree": 0, "too_close_to_tell": 1}, "on_each_pair's_order": {"agree": 3, "disagree": 0}, "mean_difference": -0.00333, "mean_absolute_difference_as_percent_of_the_mean_size": 26.3, "mean_absolute_difference_in_changes_between_members_as_percent_of_their_mean_size": 23.0}, "B2GP-PLYP-D3(BJ) against ωB97M-V": {"on_each_member's_sign": {"agree": 3, "disagree": 0}, "on_each_pair's_order": {"agree": 3, "disagree": 0}, "mean_difference": -0.00667, "mean_absolute_difference_as_percent_of_the_mean_size": 21.1, "mean_absolute_difference_in_changes_between_members_as_percent_of_their_mean_size": 18.4}}}, {"quantity": "the peak of the total cross section for ionisation by electrons, in Å²", "methods_and_checks": ["The binary-encounter-Bethe (BEB) model, on PySCF's Hartree–Fock orbitals with its threshold moved to DFT's ionisation energy, or on G₀W₀'s levels from ωB97X-D3(BJ). Both have core potentials beyond Ne. On 1 measured peak cross section of a transition metal's compound, BEB on Hartree–Fock's levels is off by 0.30 Å² (2.0%), but that is too few to judge."], "members": [{"member": "Zr(NMe2)2", "note": "The methods disagree on the spin of Zr(NMe2)2: the triplet is lower in r²SCAN-D4, by up to 0.03 eV. The relaxed Zr(NMe2)2 is taken as the singlet in every method. In ωB97M-V, Zr(NMe2)2 is a mixture of spins (⟨S²⟩ is 0.52, against 0.00 for a pure singlet), and no energy is corrected for that.", "BEB on Hartree–Fock's levels": 21.1, "BEB on G₀W₀'s levels": 24.6}, {"member": "Zr(NH2)(NMe2)2", "BEB on Hartree–Fock's levels": 23.3, "BEB on G₀W₀'s levels": 26.7}, {"member": "Zr(NH2)2(NMe2)2", "BEB on Hartree–Fock's levels": 25.1, "BEB on G₀W₀'s levels": 29.1}], "agreement": {"BEB on G₀W₀'s levels against BEB on Hartree–Fock's levels": {"on_each_member's_sign": {"agree": 3, "disagree": 0}, "on_each_pair's_order": {"agree": 3, "disagree": 0}, "mean_difference": 3.63, "mean_absolute_difference_as_percent_of_the_mean_size": 15.7, "mean_absolute_difference_in_changes_between_members_as_percent_of_their_mean_size": 15.0}}}, {"quantity": "the mean static electronic polarisability, in Å³", "methods_and_checks": ["ωB97M-V without its VV10 term, in PySCF, with all electrons in x2c-TZVPPall and diffuse functions. The polarisability is the electronic part alone, from the dipole in small static fields. The check that follows covers only the members that are marked as within it. On 16 measured polarisabilities (of hydrides, halides, three metallocenes and OsO4), ωB97M-V is off by a mean of 0.31 Å³ (3.6%), which passes the limit of 6% that was set beforehand, as do its trends."], "members": [{"member": "Zr(NMe2)2", "note": "The methods disagree on the spin of Zr(NMe2)2: the triplet is lower in r²SCAN-D4, by up to 0.03 eV. The relaxed Zr(NMe2)2 is taken as the singlet in every method. In ωB97M-V, Zr(NMe2)2 is a mixture of spins (⟨S²⟩ is 0.52, against 0.00 for a pure singlet), and no energy is corrected for that.", "ωB97M-V": 23.5}, {"member": "Zr(NH2)(NMe2)2", "ωB97M-V": 20.8}, {"member": "Zr(NH2)2(NMe2)2", "ωB97M-V": 20.1}]}]}